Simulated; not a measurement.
{"formula": "Hf2MnGa2", "space_group": "C2/m", "property": "relaxed structure and formation energy", "method": {"name": "r²SCAN", "program": "dft", "known_error": "On magnetic metals in our tests, it missed measured formation enthalpies by 0.08 eV per atom and volumes by 2% on average. Its competing phases and elements may have used any of our builds. Put on one zero, their energies agreed within 0.13 meV per atom in nine of ten, but about one magnetic run in fifty ended in another state."}, "notes": ["A learned potential took the relaxation's first steps, and DFT finished it. No distortion of lower symmetry was looked for, except any that an order of spins or orbitals brings, so the crystal may be unstable against one.", "The values with spin–orbit coupling rest on a further run, with no atom moved and the spins started along c. All the others leave it out.", "The hull is built from a list of measured and predicted phases of these elements, in the same method. Most of those were relaxed by a learned potential and then loosely by DFT, which in a few left the potential's cell as it was.", "In our tests the cohesive energies of 22 transition metals missed by 0.4 eV per atom on average, and a compound carries its elements' errors in proportion.", "The states at the Fermi level are averaged over about 0.1 eV.", "A label such as Hf1 counts that element's sites, in the structure's order.", "The formation energy is relative to hcp Hf, antiferromagnetic δ-Mn (lower in r²SCAN than its usual form) and α-Ga.", "Our list of phases has no other structure of this formula, so none was compared.", "r²SCAN can give a metal moments that are too large, or that the real one lacks, and can choose the wrong order."], "values": {"formation_energy_eV_per_atom": -0.46, "energy_above_hull_meV_per_atom": 26, "cohesive_energy_eV_per_atom": 4.79, "band_gap_eV": 0.0, "states_at_fermi_level_per_eV_per_atom": 0.57, "unenhanced_sommerfeld_coefficient_mJ_per_K2_per_mol_of_atoms": 1.35, "density_g_per_cm3": 10.39, "volume_Å3_per_atom": 17.63, "magnetic_order": "antiferromagnetic", "kind_of_order_is_decided_in_this_method": true, "net_moment_μB_per_formula_unit": 0.0, "formation_energy_with_spin_orbit_eV_per_atom": -0.46, "band_gap_with_spin_orbit_eV": 0.0, "states_at_fermi_level_with_spin_orbit_per_eV_per_atom": 0.58, "dimensions_of_bonding": 3, "is_polar": false, "nearest_neighbours_Å": {"Mn–Ga": 2.42, "Ga–Ga": 2.46, "Hf–Ga": 2.76}, "neighbours": {"Hf1": "6 Ga (2 at 2.76, 2 at 2.86 and 2 at 2.95 Å), 4 Mn (2 at 2.97, 1 at 2.98 and 1 at 3.15 Å) and 5 Hf at 3.38 to 3.63 Å [1 more Ga at 3.47 Å]", "Hf2": "6 Ga at 2.80 to 3.01 Å, 2 Mn at 3.04 Å and 7 Hf at 3.42 to 3.63 Å", "Mn": "4 Ga (2 at 2.42, 1 at 2.54 and 1 at 2.55 Å) and 6 Hf at 2.97 to 3.15 Å", "Ga1": "3 Mn (2 at 2.42 and 1 at 2.54 Å), 1 Ga at 2.46 Å and 5 Hf (1 at 2.80, 2 at 2.86 and 2 at 2.95 Å)", "Ga2": "1 Ga at 2.49 Å, 1 Mn at 2.55 Å and 7 Hf at 2.76 to 3.01 Å"}, "shortest_distances_of_other_pairs_Å": {"Mn–Mn": 3.21}, "lowest_mixture_of_other_formulas": [{"formula": "HfGa", "space_group": "I4_1/amd", "share_of_atoms": 0.72, "formation_energy_eV_per_atom": -0.604, "structure_is_by_analogy": true}, {"formula": "Mn3Ga", "space_group": "I4/mmm", "share_of_atoms": 0.16, "formation_energy_eV_per_atom": -0.172, "structure_is_from": "the Materials Project"}, {"formula": "HfMn2", "space_group": "P6_3/mmc", "share_of_atoms": 0.12, "formation_energy_eV_per_atom": -0.192, "structure_is_from": "the Materials Project"}], "energy_above_that_mixture_meV_per_atom": 26}, "structure": {"cell": {"a": 10.256, "b": 4.033, "c": 9.572, "beta": 117.06}, "sites": [["Hf", "4i", 0.0072, 0, 0.18], ["Hf", "4i", 0.1863, 0, 0.6059], ["Mn", "4i", 0.2804, 0, 0.1423], ["Ga", "4i", 0.3653, 0, 0.9313], ["Ga", "4i", 0.4723, 0, 0.6138]], "relaxed_in": "r²SCAN", "before_relaxation": {"source": "a calculated one from the Alexandria database", "space_group": "C2/m", "cell": {"a": 10.126, "b": 3.956, "c": 9.739, "beta": 116.06}, "sites": [["Hf", "4i", 0.0041, 0, 0.1766], ["Hf", "4i", 0.1875, 0, 0.6176], ["Mn", "4i", 0.2869, 0, 0.1607], ["Ga", "4i", 0.3596, 0, 0.9416], ["Ga", "4i", 0.4666, 0, 0.6109]]}}, "notes_on_the_results": {"notes": ["The HfGa in the mixture lies 29 meV per atom below a measured form, which is in space group Pbcm (COD 1522450)."]}, "run_times": {"relaxation_and_ground_state": ["The learned potential PET-OMat, first guess at the structure, which DFT may not use (10 atoms): 13 s on 4 vCPUs (AMD EPYC).", "r²SCAN single point (10 atoms, 64 k-points, spin-polarised): 28 s on 4 vCPUs (Intel Xeon).", "r²SCAN single point, 18 runs (spin-polarised): from 9 s (10 atoms, 320 k-points, light settings) to 43 s (20 atoms, 160 k-points, light settings) on 16 vCPUs, summing to 7.7 min.", "r²SCAN relaxation, 3 runs (spin-polarised): from 27 s (10 atoms, 240 k-points, 7 steps) to 53 s (20 atoms, 120 k-points, 6 steps) on 16 vCPUs (AMD EPYC), summing to 1.8 min.", "r²SCAN single point with band energies (10 atoms, 576 k-points, bands at 346 k-points, spin-polarised): 63 s on 16 vCPUs (AMD EPYC).", "r²SCAN single point with density of states (10 atoms, 135 k-points, 1,080-point k-mesh for the density of states, spin-polarised): 70 s on 16 vCPUs (Intel Xeon).", "r²SCAN+SOC single point with density of states (10 atoms, 135 k-points, 1,080-point k-mesh for the density of states): 2.4 min on 16 vCPUs (AMD EPYC).", "Together these used 3.8 vCPU-hours."]}}